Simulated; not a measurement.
{"formula": "Cu3V2O8", "space_group": "P2_1/c", "property": "vacancy", "of": {"defect": "O vacancy", "site": ["O", "4e", 0.0242, 0.7375, 0.5474], "charge": 0}, "method": {"name": "r²SCAN supercell, relaxed in a fixed cell", "program": "dft", "known_error": "In 25 pure metals the vacancy's energy was 0.3 eV from the measured one on average and up to 1.1 eV off, and O's in twelve oxides 0.8 eV and up to 1.9; no alloy or metallic compound was checked, and of magnetic compounds only two oxides, whose O vacancies were 0.3 and 0.9 eV too high."}, "notes": ["Those differ slightly, which adds to the error of any difference between the runs, and can by itself fail a check.", "It is in an antiferromagnetic supercell of 78 atoms that repeats every 10.1 Å.", "In the compound the chemical potential of O is at most its element's, and wherever it is lower, the vacancy costs less by as much.", "Only the neutral defect was calculated, though in a crystal with a gap a charged one may cost less.", "An element's sites are numbered in the order in which the structure lists them.", "The remaining notes are on the crystal's structure and ground state.", "r²SCAN can choose the wrong magnetic order, or give one to a crystal that really has none."], "caution": "The crystal's structure or ground state is in some doubt; see the notes after the results.", "structure": {"cell": {"a": 6.226, "b": 7.924, "c": 6.445, "beta": 110.22}, "sites": [["Cu", "2a", 0, 0, 0], ["Cu", "4e", 0.263, 0.2434, 0.3946], ["V", "4e", 0.2543, 0.6168, 0.1466], ["O", "4e", 0.0242, 0.7375, 0.5474], ["O", "4e", 0.2314, 0.0103, 0.8596], ["O", "4e", 0.248, 0.0045, 0.4322], ["O", "4e", 0.4938, 0.224, 0.2636]], "relaxed_in": "r²SCAN", "starting_structure": "a measured one from the Crystallography Open Database"}, "values": {"formation_energy_with_its_atom_put_in_its_element_eV": 2.73, "element_as": "O₂ molecules", "change_of_net_moment_muB": 2.2}, "ground_state": {"method": "r²SCAN", "program": "dft", "energy_above_hull_meV_per_atom": 1, "magnetic_order": "antiferromagnetic"}, "notes_on_the_results": {"notes": ["Of the sites that DFT relaxed, the cheapest is O1.", "The atom was taken from O4, but on relaxing, a neighbour on O1 moves into its place.", "The crystal's gap in r²SCAN is 1.16 eV, and the vacancy leaves 1.0 electrons in it, about 0.5 eV above the valence band, and 1.0 electrons in levels about 0.1 eV under the conduction band. Further filled levels lie up to about 0.1 eV above the valence band. In so small a cell, the vacancy's energy can lie 0.5 eV from a lone one's.", "A learned potential (PET-OMat) gave DFT its first guesses, and found no other low minimum by pushing the atoms around this vacancy. Also relaxed: a starting structure on O1, 0.73 eV higher (its largest move is O's 1.07 Å, its shortest new contact is O–V at 1.94 Å and its highest filled level lies about 0.9 eV above the valence band); O3 from a pushed guess, 0.73 eV higher (its largest move is O's 1.72 Å, its shortest new contact is O–V at 1.83 Å and its highest filled level lies about 0.9 eV above the valence band); O3 from its first guess, 1.00 eV higher (its largest move is O's 0.25 Å and its highest filled level lies about 0.8 eV above the valence band); O2, 1.11 eV higher; O4 from the undistorted crystal, 1.24 eV higher.", "The remaining notes are on the crystal's structure and ground state.", "Without a U, the gap in r²SCAN of a compound with moments on an open d shell can be several times too narrow."]}, "run_times": {"this_property": ["The learned potential PET-OMat, relaxations of a supercell with a vacancy (77 atoms, 4 defect positions): 2.1 min on 16 vCPUs (AMD EPYC).", "r²SCAN relaxation in a fixed cell (77 atoms, 8 k-points, spin-polarised, 22 steps): 39 min on 16 vCPUs (AMD EPYC).", "r²SCAN single point, 12 runs (spin-polarised): from 11 s (26 atoms, 24 k-points) to 2.6 min (77 atoms, 3×3×3 k-mesh) on 16 vCPUs, summing to 14 min.", "r²SCAN relaxation in a fixed cell, 10 runs (8 k-points, spin-polarised): from 93 s (78 atoms, 6 steps) to 3.3 min (77 atoms, 12 steps) on 16 vCPUs (AMD EPYC), summing to 22 min.", "Together these used 21 vCPU-hours.", "Its runs, timed or not, include those on the perfect crystal, but not any shared ones behind its element's energy."]}}